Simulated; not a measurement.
{"formula": "TiAuZn", "space_group": "P-62m", "property": "plasma frequency and Fermi velocity", "method": {"name": "r²SCAN", "program": "The DFT code and BoltzTraP2 26.3.1", "known_error": "In our tests on 28 metals, its plasma frequencies missed the measured ones by 13% in the median and were mostly too high, most of all in the magnets Fe and FeSn, at 1.7 and 2.6 times the measured."}, "notes": ["BoltzTraP2 interpolated the bands from 300 irreducible k-points. The sums over the Fermi surface are at 300 K, without spin–orbit coupling. The plasma frequency is Drude's, unscreened. All electrons are taken to have one mean free path λ, which isn't calculated. Correlations that make electrons heavier are left out.", "These are the figures of the magnetic order that is given, and can change much with that order.", "The remaining notes are on the crystal's structure and ground state.", "r²SCAN can give a metal moments that are too large, or that the real one lacks, and can choose the wrong order."], "caution": "The crystal's structure or ground state is in some doubt; see the notes after the results.", "structure": {"cell": {"a": 7.423, "c": 3.031}, "sites": [["Ti", "3f", 0.3751, 0, 0], ["Au", "1a", 0, 0, 0], ["Au", "2d", "1/3", "2/3", 0.5], ["Zn", "3g", 0.7083, 0, 0.5]], "relaxed_in": "r²SCAN", "starting_structure": "a calculated one, made by putting other elements into a structure from the Materials Project or the Crystallography Open Database and relaxing it with the learned potential PET-OMat"}, "values": {"plasma_frequency_eV": 2.59, "rms_fermi_velocity_1e5_m_per_s": 3.54, "resistivity_times_mean_free_path_1e-16_ohm_m2": 28.8, "lowest_plasma_frequency_eV": 1.39, "highest_plasma_frequency_eV": 4.03, "resistivity_times_mean_free_path_along_best_axis_1e-16_ohm_m2": 12.8, "resistivity_times_mean_free_path_along_worst_axis_1e-16_ohm_m2": 76.6, "spin_polarisation_of_current_percent": -4}, "ground_state": {"method": "r²SCAN", "program": "dft", "energy_above_hull_meV_per_atom": 13, "magnetic_order": "ferrimagnetic", "kind_of_order_is_decided_in_this_method": false}, "notes_on_the_results": {"notes": ["The plasma frequency is 1.39 eV in the ab plane and 4.03 along c, with a root mean square of 2.59.", "The resistivity times λ is 76.6 × 10⁻¹⁶ Ω m² in the ab plane and 12.8 along c, with a harmonic mean of 28.8.", "The mean plasma frequency is 1.79 eV for the majority spin and 1.87 eV for the minority spin, which add in squares. In these sums the two spins have 0.17 and 0.16 states per eV and atom, with root-mean-square velocities of 3.38 and 3.71 × 10⁵ m/s. With one relaxation time, the current's spin polarisation is 4%, in favour of the minority spin.", "The remaining notes are on the crystal's structure and ground state.", "The crystal lies 13 meV per atom above another structure of this formula, one built by analogy with a form of CeAuZn, in space group P6_3/mmc.", "The magnetic order is undecided, since most of the net moment is that of Ti spins, alone or in chains or layers, on which the other spins' couplings largely cancel, and no order was obtained that differs only in that these alternate."]}, "run_times": {"this_property": ["r²SCAN single point with band energies, 3 runs (9 atoms, 768 k-points, spin-polarised): from 27 s (bands at 128 k-points) to 54 s (bands at 320 k-points) on 16 vCPUs (AMD EPYC), summing to 2.2 min.", "BoltzTraP2, band interpolation and Boltzmann transport, 2 runs (9 atoms): 7 s (11 bands, 128 irreducible k-points) and 8 s (12 bands, 300 irreducible k-points) on 4 vCPUs (AMD EPYC).", "Together these used 36 vCPU-minutes."]}}